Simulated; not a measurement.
{"formula": "LiCaYBr6", "space_group": "P-31c", "property": "point defect", "of": {"defect": "Li vacancy"}, "method": {"name": "r²SCAN+rVV10 supercell at one k-point, searched from several starting structures in PBEsol, corrected for its size, and set against HSE06's band edges", "program": "VASP 6.6.1, with our DFT code for the band edges and the permittivity, and pydefect 0.10.1 for the correction", "known_error": "This sort of defect wasn't checked systematically, but donors' levels deeper than 0.1 eV were 0.4 eV from measured ones on average, and anion vacancies' 0.6 eV, and localised holes were up to 0.8 eV too deep; formation energies were 0.5 eV off for Schottky and Frenkel pairs, nearly all in halides, and a like calculation of neutral oxygen vacancies was 0.8 eV off."}, "notes": ["Charges from +3 to −1 were calculated, in a supercell of 54 atoms whose images lie 12.0 Å apart. There, at one mean-value k-point, away from Γ, VASP relaxed 16 defect structures with PBEsol, and then, with r²SCAN+rVV10, the best at each charge that the defect held. A relaxation stops, often at its first step in the second functional, once it is predicted to gain under 4 meV more in the first or 8 meV in the second, and that gain is counted. One that runs out of steps may have up to 50 meV left. The size correction (after Kumagai and Oba) uses a static permittivity of 8.3 to 8.7 by axis.", "The remaining notes are on the crystal's structure and ground state.", "The gap of a halide in r²SCAN+rVV10 is typically 25 to 35% too narrow, by our tests."], "caution": "Some of these results are doubtful; see the notes after them.", "values": {"host_band_gap_eV": 5.22, "stable_charges": [0, -1], "further_charges_may_be_stable": true, "transition_levels": [{"charges": "0/-1", "above_valence_band_eV": 1.28, "below_conduction_band_eV": 3.94, "kind": "hole localised at the defect"}], "formation_energy_with_fermi_level_at_valence_band_top_eV": {"+1": 1.86, "0": 1.6, "-1": 2.87}, "formation_energy_with_fermi_level_in_mid_gap_eV": 0.27, "growth_for_these_energies": {"favours_the_defect": "most", "chemical_potentials_from_elements_at_0_K_eV": {"Li": -2.39}, "in_equilibrium_with": ["the phases into which the crystal would decompose, in its place", "Br₂ gas at 1000 K and 1 bar", "solid LiBr from the Materials Project"]}, "opposite_growth": {"chemical_potentials_from_elements_at_0_K_eV": {"Li": -0.8}, "in_equilibrium_with": ["the phases into which the crystal would decompose, in its place", "solid LiBr from the Materials Project", "solid YBr₃ (structure by analogy)", "solid Y₂Br₅ (structure by analogy)"], "adds_to_formation_energy_eV": 1.59}, "unpaired_electrons": {"0": 1, "-1": 0}, "capture_of_a_carrier": {"charge_before": 0, "captures": "electron", "zero_phonon_line_eV": 3.94, "relaxation_energy_eV": 1.22, "mean_phonon_energy_meV": 20, "huang_rhys_factor": 62.3, "classical_barrier_to_nonradiative_capture_eV": 1.52, "emission_peak_if_radiative_eV": 2.72, "emission_width_at_300_K_eV": 0.6}}, "structure": {"cell": {"a": 6.932, "c": 12.756}, "sites": [["Li", "2c", "1/3", "2/3", 0.25], ["Ca", "2b", 0, 0, 0], ["Y", "2d", "2/3", "1/3", 0.25], ["Br", "12i", 0.0074, 0.3499, 0.127]], "relaxed_in": "r²SCAN+rVV10", "starting_structure": "a calculated one from the Alexandria database"}, "ground_state": {"method": "r²SCAN+rVV10", "program": "our DFT code", "energy_above_hull_meV_per_atom": 9, "magnetic_order": "none"}, "notes_on_the_results": {"notes": ["Aligned by the mean electrostatic potential, HSE06's valence-band top lies 0.45 eV below r²SCAN+rVV10's, and its conduction-band bottom 0.31 eV above r²SCAN+rVV10's, whose gap is 4.46 eV with the supercell's settings. Unless it is said below, a deep level stays put while those edges move, so its depth changes by that edge's shift.", "At the level (0/−1) the hole is localised on a pair of Br that were 3.95 Å apart. Its energy is taken from the orbital that it empties, in the distorted cell with that orbital filled, since r²SCAN would spread it out, and moves with the valence-band top from r²SCAN to HSE06. It isn't known whether the defect can turn positive, since no starting structure put a second hole into the first one's distortion.", "At a charge of −1, its 6 nearest Br (at first 2.73 Å away) move about 0.05 Å outwards. At a charge of 0 the defect has the localised hole. It is shared by two Br, which close from 3.95 to 3.00 Å and hold 47% of its orbital each.", "At a charge of +1 it or the atoms near it can rearrange, but the best such structure that was found misses being stable by 0.27 eV where it comes nearest: one Br atom nearby moves 3.0 Å, into the empty site, and then has 2 Br at 2.52 to 2.58 Å.", "These energies put the crystal 9 meV per atom above its competing phases of other formulas, which is within the functional's error, so it is taken as level with them, which narrows the chemical potentials' range or fixes them.", "At a charge of 0 the defect can capture an electron from the conduction-band bottom, which frees 3.94 eV. The atoms then move, by 7.7 amu^½ Å in mass-weighted distance, and give 1.22 eV to phonons, so the emission peaks at 2.72 eV. Of that relaxation, 0.28 eV is the correction for the cell's size, mostly for the ions' polarisation beyond it. The motion and its forces are only those within the cell. By the forces that set off that motion, the phonons' mean energy is 20 meV, and so the Huang–Rhys factor is 62. That makes the band 0.36 eV wide at half its height in the cold, and 0.60 eV at 300 K. The two states' parabolas cross 1.5 eV up, which is the classical barrier to capture without light. Any error in HSE06's gap passes into these energies. Stiff modes rule the phonons' mean energy, so the Huang–Rhys factor is a lower bound. The electron is taken from its band's edge, though by this method it first traps itself in this crystal, by 0.31 eV, which would lower the zero-phonon line by as much. In our tests in GaN, this method's emission peaks were 0.15 to 0.9 eV too low.", "By this method a hole also traps itself in the perfect crystal, by 0.63 eV, so no more than the rest of its depth binds it to the defect.", "Br₂ is taken as no richer than at 1000 K and 1 bar, and all else is at 0 K. With the Fermi level less than 2.34 eV below the conduction-band bottom its energy is below zero, so it would form until it had pushed the Fermi level back.", "Only the nearest neighbours are listed, so longer bonds may be left out. HSE06 often makes so wide a gap too narrow, by a few tenths of an eV or, in the widest, by over 2 eV, so levels may lie further from one edge or both than is given, and one just inside the true gap may be missed. The edges' error also passes into the formation energies of charged states, and of those with a shallow or localised carrier."]}, "run_times": {"this_property": ["Our DFT code, r²SCAN single point, 2 runs (18 atoms): 13 s (32 k-points) and 17 s (75 k-points) on 4 vCPUs (Intel Xeon).", "Our DFT code, r²SCAN single point with band energies (18 atoms, 32 k-points, bands at 25 k-points): 7 s on 16 vCPUs (Intel Xeon).", "Our DFT code, r²SCAN single point with band energies, 2 runs (18 atoms): 18 s (48 k-points, bands at 4 k-points) and 19 s (32 k-points, bands at 9 k-points) on 4 vCPUs (Intel Xeon).", "Our DFT code, HSE06 single point (18 atoms, 12 k-points): 29 s on 16 vCPUs (Intel Xeon).", "Our DFT code, r²SCAN DFPT Γ-point phonons, permittivity and Born charges with their ground state (18 atoms, 32 k-points, further k-points of its own for the field's response): 39 s on 16 vCPUs (Intel Xeon).", "pydefect, finite-size charge corrections, 22 runs: 2 to 4 s each on 4 vCPUs (Intel Xeon), summing to 54 s.", "Its runs, timed or not, include those on the perfect crystal, and any on an element, but not those behind its hull of competing phases."]}}